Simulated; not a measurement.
{"material": "Si₀.₂₅Ge₀.₇₅/Ge on Si₀.₃₄₃₇₅Ge₀.₆₅₆₂₅(001)", "family": "junctions of silicon, germanium and tin", "design": {"substrate": "Si0.34375Ge0.65625", "face": "001", "first": "Si0.25Ge0.75", "second": "Ge"}, "junction": "Si₀.₂₅Ge₀.₇₅/Ge on Si₀.₃₄₃₇₅Ge₀.₆₅₆₂₅(001)", "substrate": "Si0.34375Ge0.65625", "face": "001", "method": "VASP. Each layer is strained to the substrate's lattice and relaxed in r²SCAN+rVV10. Its band edges are HSE06's, plus the shift that spin–orbit coupling gives the valence edge in r²SCAN. A superlattice of the two, relaxed in r²SCAN, lines them up. An alloy's conduction edge is the centre of its lowest unfolded valley. Its valence edge comes from the centre of its cell's three top levels, split again by the standard three-band formula, with its parents' calculated splitting under this strain and the cell's own strength of spin–orbit coupling.", "check_against_measurements": {"summary": "Against 19 measured junctions on (001), the barrier for holes missed by 0.10 eV on average, which passed narrowly. Most were measured by only one laboratory each, 17 have pure silicon as one side, and only three differ in tin, by up to 10%. The four barriers for electrons all join silicon to alloys with at most 35% germanium, so those in germanium-rich or tin alloys are unchecked, as are junctions of germanium with its tin alloys, the (110) face and the gaps.", "properties": {"barrier for holes": {"bar": "met", "least_change_taken_as_resolved": "0.2 eV"}, "barrier for electrons": {"bar": "missed, with only four measured junctions against the six needed, though those were 0.05 eV off on average", "least_change_taken_as_resolved": "0.2 eV"}}}, "limits": "The atoms are at rest and the interfaces abrupt. Each layer is taken as coherent and uniform, whether or not it could be grown so. This method's gaps are mostly too small, by up to about 0.3 eV in cubic III–V compounds, 0.5 in cubic II–VI ones and 0.9 in ZnO, so it can close a narrow gap that is really open. Against the centre of the top levels in cells of 256 atoms, in r²SCAN without spin–orbit coupling, an alloy's valence edge was mostly within 0.04 eV, but up to 0.12 too low in alloys of very unlike anions, whose highest, partly localised level lay up to 0.18 above it. The small cell also mixes the valleys, so the conduction edge can lie 0.3 eV above the cell's lowest level, and is then uncertain by about 0.1.", "definition": "A barrier is the step in energy that a carrier meets in passing from the first layer into the second, as the mean of the superlattice's two interfaces. For electrons it is the second layer's conduction edge less the first's, and for holes the first layer's valence edge less the second's.", "barriers_eV": {"HSE06": {"electrons": 0.03, "holes": -0.237}, "HSE06 with spin–orbit coupling": {"electrons": 0.03, "holes": -0.255}}, "alignment_as_calculated": "of type II, with electrons in the first layer and holes in the second, whose edges lie 0.67 eV apart, though its smaller barrier is near enough to zero for the method's error to change the type", "first_layer": {"material": "Si0.25Ge0.75", "cell": "one special quasirandom structure of 32 atoms", "unstrained_a_by_Vegards_law_A": 5.596, "mean_strain_in_plane_percent": -0.38, "strain_along_growth_axis_percent": 0.09, "mean_tensile_stress_in_plane_GPa": -0.4, "mean_bond_lengths_A": {"Ge–Ge": 2.437, "Si–Ge": 2.399, "Si–Si": 2.363}, "band_gap_eV": {"HSE06": 1.0, "HSE06 with spin–orbit coupling": 0.922}, "HSE06_valleys_above_conduction_edge_eV": {"Δ": [0.0, 0.0, 0.02], "X": [0.14, 0.12, 0.1], "L": [0.11, 0.13, 0.11, 0.13], "Γ": [0.73]}, "splitting_of_top_two_valence_bands_from_its_parents_under_this_strain_eV": 0.034, "small_cells_own_highest_level_above_the_valence_edge_eV": -0.002, "structure_before_relaxing": {"cell_A": [[7.884, 0.0, 0.0], [0.0, 7.884, 0.0], [0.0, 0.0, 11.232]], "symbols": ["Ge", "Ge", "Ge", "Ge", "Si", "Ge", "Ge", "Ge", "Ge", "Ge", "Ge", "Ge", "Si", "Si", "Ge", "Ge", "Ge", "Ge", "Ge", "Si", "Ge", "Ge", "Ge", "Ge", "Ge", "Ge", "Si", "Ge", "Si", "Ge", "Si", "Si"], "positions_A": [[0.0, 0.0, 0.702], [1.971, 0.0, 2.106], [1.971, 1.971, 3.51], [0.0, 1.971, 4.914], [0.0, 0.0, 6.318], [1.971, 0.0, 7.722], [1.971, 1.971, 9.126], [0.0, 1.971, 10.53], [0.0, 3.942, 0.702], [1.971, 3.942, 2.106], [1.971, 5.913, 3.51], [0.0, 5.913, 4.914], [0.0, 3.942, 6.318], [1.971, 3.942, 7.722], [1.971, 5.913, 9.126], [0.0, 5.913, 10.53], [3.942, 0.0, 0.702], [5.913, 0.0, 2.106], [5.913, 1.971, 3.51], [3.942, 1.971, 4.914], [3.942, 0.0, 6.318], [5.913, 0.0, 7.722], [5.913, 1.971, 9.126], [3.942, 1.971, 10.53], [3.942, 3.942, 0.702], [5.913, 3.942, 2.106], [5.913, 5.913, 3.51], [3.942, 5.913, 4.914], [3.942, 3.942, 6.318], [5.913, 3.942, 7.722], [5.913, 5.913, 9.126], [3.942, 5.913, 10.53]]}, "structure_after_relaxing": {"cell_A": [[7.884, 0.0, 0.0], [0.0, 7.884, 0.0], [0.0, 0.0, 11.202]], "symbols": ["Ge", "Ge", "Ge", "Ge", "Si", "Ge", "Ge", "Ge", "Ge", "Ge", "Ge", "Ge", "Si", "Si", "Ge", "Ge", "Ge", "Ge", "Ge", "Si", "Ge", "Ge", "Ge", "Ge", "Ge", "Ge", "Si", "Ge", "Si", "Ge", "Si", "Si"], "positions_A": [[-0.004, -0.005, 0.702], [1.981, -0.004, 2.106], [1.998, 1.975, 3.536], [-0.0, 1.975, 4.958], [-0.008, -0.012, 6.307], [1.951, -0.006, 7.673], [1.967, 2.001, 9.06], [0.0, 1.979, 10.497], [-0.008, 3.948, 0.707], [1.977, 3.947, 2.1], [1.966, 5.91, 3.52], [-0.024, 5.908, 4.931], [0.017, 3.953, 6.328], [1.977, 3.947, 7.652], [1.998, 5.882, 9.076], [-0.023, 5.906, 10.467], [3.948, -0.035, 0.67], [5.905, -0.026, 2.136], [5.887, 1.979, 3.542], [3.943, 2.002, 4.935], [3.95, 0.019, 6.279], [5.932, -0.028, 7.702], [5.917, 1.975, 9.082], [3.943, 1.975, 10.489], [3.952, 3.977, 0.677], [5.909, 3.969, 2.131], [5.916, 5.906, 3.526], [3.964, 5.882, 4.907], [3.924, 3.925, 6.302], [5.905, 3.969, 7.678], [5.888, 5.907, 9.097], [3.964, 5.909, 10.46]]}}, "second_layer": {"material": "Ge", "cell": "four atoms", "unstrained_a_by_Vegards_law_A": 5.65, "mean_strain_in_plane_percent": -1.33, "strain_along_growth_axis_percent": 1.02, "mean_tensile_stress_in_plane_GPa": -2.0, "mean_bond_lengths_A": {"Ge–Ge": 2.433}, "band_gap_eV": {"HSE06": 0.794, "HSE06 with spin–orbit coupling": 0.697}, "HSE06_valleys_above_conduction_edge_eV": {"L": [-0.0, -0.0, -0.0, -0.0], "Δ": [0.09, 0.09, 0.32], "Γ": [0.21], "X": [0.3, 0.3, 0.5]}, "r2SCAN_splitting_of_top_two_valence_bands_eV": 0.099, "structure_before_relaxing": {"cell_A": [[3.942, 0.0, 0.0], [0.0, 3.942, 0.0], [0.0, 0.0, 5.721]], "symbols": ["Ge", "Ge", "Ge", "Ge"], "positions_A": [[0.0, 0.0, 0.715], [1.971, 0.0, 2.146], [1.971, 1.971, 3.576], [0.0, 1.971, 5.006]]}, "structure_after_relaxing": {"cell_A": [[3.942, 0.0, 0.0], [0.0, 3.942, 0.0], [0.0, 0.0, 5.708]], "symbols": ["Ge", "Ge", "Ge", "Ge"], "positions_A": [[0.0, -0.0, 0.713], [1.971, 0.0, 2.14], [1.971, 1.971, 3.567], [-0.0, 1.971, 4.994]]}}, "superlattice_before_relaxing": {"cell_A": [[7.884, 0.0, 0.0], [0.0, 7.884, 0.0], [0.0, 0.0, 33.926]], "symbols": ["Ge", "Ge", "Ge", "Ge", "Si", "Ge", "Ge", "Ge", "Ge", "Ge", "Ge", "Ge", "Si", "Si", "Ge", "Ge", "Ge", "Ge", "Ge", "Si", "Ge", "Ge", "Ge", "Ge", "Ge", "Ge", "Si", "Ge", "Si", "Ge", "Si", "Si", "Ge", "Ge", "Ge", "Ge", "Ge", "Ge", "Ge", "Ge", "Ge", "Ge", "Ge", "Si", "Ge", "Ge", "Si", "Ge", "Ge", "Ge", "Ge", "Ge", "Ge", "Ge", "Ge", "Ge", "Ge", "Ge", "Ge", "Ge", "Ge", "Ge", "Ge", "Ge", "Ge", "Ge", "Ge", "Ge", "Ge", "Ge", "Ge", "Ge", "Ge", "Ge", "Ge", "Ge", "Ge", "Ge", "Ge", "Ge", "Ge", "Ge", "Ge", "Ge", "Ge", "Ge", "Ge", "Ge", "Ge", "Ge", "Ge", "Ge", "Ge", "Ge", "Ge", "Ge"], "positions_A": [[7.88, 7.879, 0.702], [1.981, 7.88, 2.106], [1.998, 1.975, 3.536], [7.884, 1.975, 4.958], [7.876, 7.872, 6.307], [1.951, 7.878, 7.673], [1.967, 2.001, 9.06], [0.0, 1.979, 10.497], [7.876, 3.948, 0.707], [1.977, 3.947, 2.1], [1.966, 5.91, 3.52], [7.86, 5.908, 4.931], [0.017, 3.953, 6.328], [1.977, 3.947, 7.652], [1.998, 5.882, 9.076], [7.861, 5.906, 10.467], [3.948, 7.849, 0.67], [5.905, 7.858, 2.136], [5.887, 1.979, 3.542], [3.943, 2.002, 4.935], [3.95, 0.019, 6.279], [5.932, 7.856, 7.702], [5.917, 1.975, 9.082], [3.943, 1.975, 10.489], [3.952, 3.977, 0.677], [5.909, 3.969, 2.131], [5.916, 5.906, 3.526], [3.964, 5.882, 4.907], [3.924, 3.925, 6.302], [5.905, 3.969, 7.678], [5.888, 5.907, 9.097], [3.964, 5.909, 10.46], [7.88, 7.879, 11.904], [1.981, 7.88, 13.308], [1.998, 1.975, 14.738], [7.884, 1.975, 16.161], [7.876, 3.948, 11.909], [1.977, 3.947, 13.302], [1.966, 5.91, 14.722], [7.86, 5.908, 16.133], [3.948, 7.849, 11.873], [5.905, 7.858, 13.338], [5.887, 1.979, 14.745], [3.943, 2.002, 16.137], [3.952, 3.977, 11.879], [5.909, 3.969, 13.333], [5.916, 5.906, 14.728], [3.964, 5.882, 16.11], [0.0, 0.0, 17.517], [1.971, 0.0, 18.944], [1.971, 1.971, 20.37], [0.0, 1.971, 21.797], [0.0, 0.0, 23.224], [1.971, 0.0, 24.651], [1.971, 1.971, 26.078], [0.0, 1.971, 27.505], [0.0, 0.0, 28.932], [1.971, 0.0, 30.359], [1.971, 1.971, 31.786], [0.0, 1.971, 33.213], [0.0, 3.942, 17.517], [1.971, 3.942, 18.944], [1.971, 5.913, 20.37], [0.0, 5.913, 21.797], [0.0, 3.942, 23.224], [1.971, 3.942, 24.651], [1.971, 5.913, 26.078], [0.0, 5.913, 27.505], [0.0, 3.942, 28.932], [1.971, 3.942, 30.359], [1.971, 5.913, 31.786], [0.0, 5.913, 33.213], [3.942, 0.0, 17.517], [5.913, 0.0, 18.944], [5.913, 1.971, 20.37], [3.942, 1.971, 21.797], [3.942, 0.0, 23.224], [5.913, 0.0, 24.651], [5.913, 1.971, 26.078], [3.942, 1.971, 27.505], [3.942, 0.0, 28.932], [5.913, 0.0, 30.359], [5.913, 1.971, 31.786], [3.942, 1.971, 33.213], [3.942, 3.942, 17.517], [5.913, 3.942, 18.944], [5.913, 5.913, 20.37], [3.942, 5.913, 21.797], [3.942, 3.942, 23.224], [5.913, 3.942, 24.651], [5.913, 5.913, 26.078], [3.942, 5.913, 27.505], [3.942, 3.942, 28.932], [5.913, 3.942, 30.359], [5.913, 5.913, 31.786], [3.942, 5.913, 33.213]]}, "superlattice_after_relaxing": {"cell_A": [[7.884, 0.0, 0.0], [0.0, 7.884, 0.0], [0.0, 0.0, 33.926]], "symbols": ["Ge", "Ge", "Ge", "Ge", "Si", "Ge", "Ge", "Ge", "Ge", "Ge", "Ge", "Ge", "Si", "Si", "Ge", "Ge", "Ge", "Ge", "Ge", "Si", "Ge", "Ge", "Ge", "Ge", "Ge", "Ge", "Si", "Ge", "Si", "Ge", "Si", "Si", "Ge", "Ge", "Ge", "Ge", "Ge", "Ge", "Ge", "Ge", "Ge", "Ge", "Ge", "Si", "Ge", "Ge", "Si", "Ge", "Ge", "Ge", "Ge", "Ge", "Ge", "Ge", "Ge", "Ge", "Ge", "Ge", "Ge", "Ge", "Ge", "Ge", "Ge", "Ge", "Ge", "Ge", "Ge", "Ge", "Ge", "Ge", "Ge", "Ge", "Ge", "Ge", "Ge", "Ge", "Ge", "Ge", "Ge", "Ge", "Ge", "Ge", "Ge", "Ge", "Ge", "Ge", "Ge", "Ge", "Ge", "Ge", "Ge", "Ge", "Ge", "Ge", "Ge", "Ge"], "positions_A": [[7.877, 7.888, 0.715], [1.976, 7.892, 2.124], [1.994, 1.977, 3.556], [7.882, 1.976, 4.973], [7.875, 7.87, 6.311], [1.951, 7.878, 7.672], [1.967, 2.003, 9.056], [0.0, 1.982, 10.492], [7.879, 3.939, 0.7], [1.969, 3.936, 2.112], [1.964, 5.909, 3.522], [7.86, 5.907, 4.935], [0.016, 3.956, 6.334], [1.977, 3.948, 7.651], [1.998, 5.881, 9.073], [7.861, 5.904, 10.461], [3.95, 7.88, 0.705], [5.909, 7.863, 2.156], [5.89, 1.983, 3.557], [3.943, 2.004, 4.942], [3.95, 0.019, 6.28], [5.932, 7.855, 7.703], [5.918, 1.977, 9.079], [3.942, 1.976, 10.482], [3.948, 3.946, 0.7], [5.916, 3.965, 2.136], [5.918, 5.903, 3.53], [3.964, 5.881, 4.908], [3.924, 3.927, 6.304], [5.905, 3.971, 7.679], [5.888, 5.907, 9.095], [3.964, 5.908, 10.452], [7.881, 7.878, 11.892], [1.983, 7.878, 13.292], [2.009, 1.971, 14.718], [7.885, 1.97, 16.113], [7.876, 3.95, 11.908], [1.982, 3.949, 13.295], [1.972, 5.915, 14.714], [7.855, 5.914, 16.106], [3.947, 7.848, 11.857], [5.903, 7.858, 13.316], [5.876, 1.97, 14.726], [3.942, 1.971, 16.128], [3.953, 3.979, 11.869], [5.904, 3.971, 13.328], [5.91, 5.916, 14.712], [3.97, 5.912, 16.107], [-0.004, -0.001, 17.538], [1.978, -0.001, 18.95], [1.972, 1.97, 20.376], [0.002, 1.971, 21.804], [0.001, -0.002, 23.226], [1.971, -0.001, 24.654], [1.971, 1.971, 26.079], [0.001, 1.971, 27.504], [0.001, -0.0, 28.928], [1.971, 0.002, 30.355], [1.971, 1.97, 31.787], [-0.007, 1.968, 33.206], [-0.004, 3.943, 17.536], [1.976, 3.942, 18.952], [1.975, 5.913, 20.377], [0.0, 5.912, 21.799], [0.001, 3.943, 23.227], [1.971, 3.942, 24.654], [1.971, 5.913, 26.079], [0.001, 5.913, 27.504], [0.001, 3.942, 28.929], [1.97, 3.94, 30.357], [1.967, 5.914, 31.778], [-0.001, 5.917, 33.209], [3.946, 0.021, 17.516], [5.907, 0.005, 18.958], [5.912, 1.97, 20.386], [3.941, 1.971, 21.805], [3.942, -0.001, 23.229], [5.914, -0.0, 24.653], [5.914, 1.971, 26.079], [3.942, 1.971, 27.504], [3.942, -0.0, 28.928], [5.914, 0.001, 30.35], [5.913, 1.97, 31.775], [3.949, 1.97, 33.207], [3.946, 3.919, 17.517], [5.909, 3.936, 18.96], [5.91, 5.914, 20.377], [3.942, 5.913, 21.805], [3.941, 3.942, 23.229], [5.914, 3.942, 24.653], [5.913, 5.913, 26.079], [3.941, 5.913, 27.504], [3.942, 3.942, 28.93], [5.914, 3.941, 30.352], [5.917, 5.914, 31.774], [3.944, 5.914, 33.197]]}, "run_times": ["r²SCAN+rVV10 relaxation of a strained layer in VASP, 2 runs (4 to 32 atoms): 167 to 1,641 s each on 16 vCPUs (AMD EPYC).", "r²SCAN and HSE06 levels of a strained layer in VASP, 2 runs (4 to 32 atoms): 337 to 3,641 s each on 16 vCPUs (AMD EPYC).", "r²SCAN levels of a strained layer, without and with spin–orbit coupling, in VASP, 2 runs (4 to 32 atoms): 82 to 881 s each on 16 vCPUs (AMD EPYC).", "r²SCAN relaxation of the superlattice in VASP (96 atoms): 459 s on 60 vCPUs (AMD EPYC)."]}